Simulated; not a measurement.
{"formula": "La3Pt2Ge3", "space_group": "Cmcm", "property": "electric field gradients and quadrupole couplings", "method": {"name": "r²SCAN", "program": "dft", "known_error": "These runs use's own PAW data, which differ from the ground state's."}, "notes": ["The gradients are for atoms at rest. Vzz is the tensor's principal value of largest size. A coupling is the size of eQVzz/h, for the isotope's tabulated quadrupole moment Q (Stone, IAEA, INDC(NDS)-0833, 2021). A site's number counts its element's sites in the structure's order.", "Spin–orbit coupling is left out, which can move the gradients at and beside Pt. In our tests it moved some heavy elements' by next to nothing, and Bi's in Bi₂Se₃ by over half.", "At La1, La2, Ge1 and Ge2, a coarser mesh of k-points may change the gradient by up to a quarter, or by 0.04 × 10²¹ V/m² where it is small.", "We haven't compared a gradient at Pt with measurement, so the known error doesn't cover it."], "values": {"sites": {"La1": {"Vzz_1e21_V_per_m2": -7.31, "asymmetry": 0.46, "isotope": "139La", "quadrupole_coupling_size_MHz": 36.4, "highest_NQR_line_MHz": 7.63}, "La2": {"Vzz_1e21_V_per_m2": -5.72, "asymmetry": 0.64, "isotope": "139La", "quadrupole_coupling_size_MHz": 28.5, "highest_NQR_line_MHz": 5.84}, "Pt": {"Vzz_1e21_V_per_m2": 44.1, "asymmetry": 0.0, "Vzz_axis": "at 86° to its shortest bond (to Ge)"}, "Ge1": {"Vzz_1e21_V_per_m2": -4.47, "asymmetry": 0.11, "isotope": "73Ge", "quadrupole_coupling_size_MHz": 21.2, "highest_NQR_line_MHz": 3.53}, "Ge2": {"Vzz_1e21_V_per_m2": 5.08, "asymmetry": 0.36, "isotope": "73Ge", "quadrupole_coupling_size_MHz": 24.1, "highest_NQR_line_MHz": 3.97}}}, "structure": {"cell": {"a": 4.377, "b": 11.171, "c": 15.728}, "sites": [["La", "4c", 0, 0.0848, 0.25], ["La", "8f", 0, 0.3625, 0.0945], ["Pt", "8f", 0, 0.3505, 0.619], ["Ge", "4c", 0, 0.7949, 0.25], ["Ge", "8f", 0, 0.0885, 0.0482]], "relaxed_in": "r²SCAN", "starting_structure": "a calculated one from the Alexandria database"}, "ground_state": {"method": "r²SCAN", "program": "dft", "energy_above_hull_meV_per_atom": 0, "magnetic_order": "none"}, "notes_on_the_results": {"notes": ["Among the atoms of Pt, Vzz lies along 2 different directions.", "By Löwdin's projections in the DFT code, Pt's d orbitals hold 8.97 electrons, and dxy + dx²−y² − (dxz + dyz)/2 − dz² is −0.10, with z along the axis of Vzz. These counts move charge from anions to cations, so they compare only between sites with like neighbours, and to about 0.03 electron. A positive imbalance makes Vzz more positive, but uneven p orbitals, which aren't counted, often outweigh it.", "The gradient at Pt is what is left of large parts that cancel."]}, "run_times": {"this_property": ["r²SCAN single point with electric field gradients (16 atoms, 480 k-points): 2.1 min on 4 vCPUs (Intel Xeon).", "r²SCAN single point with electric field gradients on a coarser k-mesh as a check (16 atoms, 288 k-points): 93 s on 4 vCPUs (Intel Xeon).", "r²SCAN single point (16 atoms, 288 k-points): 27 s on 16 vCPUs (AMD EPYC).", "Together these used 22 vCPU-minutes."]}}